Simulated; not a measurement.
{"material": "amorphous Zr₉₄Hf₆ oxide", "nominal_atomic_percent": {"Hf": 2.0, "O": 66.67, "Zr": 31.33}, "how_its_cells_were_made": "The learned potential PET-MAD-S 1.6 cooled 6 melts of about 99 atoms (starting temperature 3500 to 4400 K) at 81 to 230 K/ps, with its pressure corrected to DFT's, to 45% of their starting temperature, and then to 300 K in a few ps. VASP, in r²SCAN+rVV10 without spin, then relaxed each glass's atoms and volume at 0 K. Springs kept the hot anions from pairing. So fast a quench leaves more disorder than a real glass has, and the composition may really crystallise or unmix.", "cell": "Number 3 of 6. One cell's values scatter about the glass's.", "atoms_in_the_cell": {"Hf": 2, "O": 66, "Zr": 31}, "structure": {"method": "A learned potential's quench, last relaxed in r²SCAN+rVV10 by our DFT code.", "cubic_cell_side_angstrom": 10.675, "positions_angstrom": {"Hf": [[10.19, 1.17, 5.79], [0.62, 2.51, 1.68]], "O": [[3.82, 1.84, 6.8], [0.46, 6.97, 8.07], [2.31, 6.01, 2.31], [8.91, 7.9, 5.66], [8.29, 2.63, 9.11], [8.61, 8.34, 8.07], [6.2, 1.89, 7.21], [3.46, 10.62, 5.04], [3.23, 1.54, 9.29], [2.25, 4.75, 4.55], [1.49, 9.18, 0.28], [6.98, 3.73, 1.0], [6.15, 9.95, 0.33], [0.53, 1.41, 10.5], [1.19, 7.07, 5.07], [3.11, 4.02, 9.28], [9.97, 5.74, 1.22], [4.29, 7.57, 3.36], [9.35, 10.54, 7.09], [9.31, 0.61, 3.99], [1.79, 3.66, 0.65], [7.07, 10.26, 5.55], [5.07, 4.23, 6.95], [7.88, 4.11, 4.26], [8.55, 2.3, 6.34], [1.32, 0.75, 2.45], [5.85, 1.76, 9.84], [5.34, 10.13, 3.2], [6.24, 7.47, 8.48], [7.44, 8.73, 2.87], [5.24, 4.18, 4.29], [0.37, 9.94, 5.33], [8.48, 0.12, 9.86], [6.53, 10.09, 8.08], [4.42, 4.53, 1.83], [4.92, 8.9, 6.26], [3.71, 6.47, 5.76], [2.06, 8.59, 6.92], [3.18, 6.55, 8.26], [9.3, 6.18, 3.6], [3.77, 9.46, 9.2], [1.72, 6.68, 10.53], [0.1, 2.21, 7.66], [2.23, 9.18, 3.37], [2.04, 3.96, 7.07], [6.04, 1.66, 4.54], [4.17, 7.13, 0.73], [8.48, 5.44, 9.48], [3.75, 9.62, 1.35], [0.02, 3.91, 3.04], [10.22, 5.15, 6.29], [9.33, 2.66, 1.25], [6.97, 1.49, 2.16], [0.49, 9.55, 8.69], [6.54, 6.67, 5.9], [1.1, 1.96, 4.97], [0.25, 7.87, 2.57], [7.71, 4.63, 6.92], [4.25, 1.48, 1.44], [9.58, 9.91, 1.7], [3.55, 2.28, 3.63], [6.92, 7.58, 0.45], [9.41, 8.08, 10.55], [5.29, 4.97, 9.54], [0.19, 4.39, 9.16], [7.48, 5.94, 1.96]], "Zr": [[10.43, 8.71, 6.92], [2.69, 2.87, 5.45], [3.94, 5.6, 3.7], [7.32, 0.05, 3.58], [7.66, 1.86, 0.28], [8.68, 4.36, 2.41], [10.36, 6.22, 9.96], [6.58, 3.34, 5.72], [3.26, 5.21, 0.22], [2.43, 7.98, 1.6], [9.39, 3.83, 7.81], [2.22, 8.32, 8.99], [7.9, 0.96, 7.94], [5.03, 6.2, 7.46], [5.14, 0.3, 6.13], [7.1, 8.49, 6.62], [0.66, 5.85, 3.5], [8.48, 5.89, 5.45], [7.39, 8.84, 9.62], [4.67, 2.89, 8.52], [1.49, 2.74, 9.15], [0.21, 9.91, 3.29], [8.89, 7.6, 1.87], [5.3, 2.8, 2.6], [4.41, 0.23, 10.42], [1.72, 5.89, 6.72], [3.4, 0.3, 2.99], [5.54, 8.53, 1.83], [3.13, 8.52, 5.25], [6.86, 5.55, 10.61], [10.47, 10.16, 10.48]]}}, "density": {"method": "The volume that VASP's r²SCAN+rVV10 gave after the learned potential's quench.", "known_error": "It was 4% from the measured density (root mean square) in 45 oxide glasses and dense films.", "g_per_cm3": 5.79}, "thermal_conductivity": {"method": "Calculated by the harmonic theory of Allen and Feldman, in r²SCAN+rVV10 without spin, by our plane-wave PAW DFT code. That relaxed the cell's atoms again at its volume, to 0.003 eV/Å, and found its force constants by perturbation theory, at 500 eV and Γ. They were interpolated to 4×4×4 wavevectors, with the long-ranged forces of the Born charges. A mode's diffusivity sums its couplings to the others by the heat flux, and we gave that sum's delta function a Gaussian's standard deviation of 1.2 meV, which is four spacings of the lower half of the modes. The modes have Bose–Einstein statistics, and the structure is frozen at every temperature. Anharmonicity, the long free paths of sound waves, any electrons' heat and a film's interfaces are left out.", "known_error": "It usually reads low, and it failed its check on films. For about 55 bulk oxide glasses at room temperature, it gave a median 0.8 of the measured value, and 0.65 to 1.1 for eight in ten. About a quarter of those were measured as diffusivities, which we multiplied by our own heat capacities. For 19 oxide and nitride films the median was 0.8 too, but that range was 0.5 to 1.6, and it predicted the changes between one laboratory's films no better than assuming none. In–Zn and In–Ga–Zn oxides read 0.45 to 0.75, and no oxide of Hf or Zr could be checked. Other temperatures are nearly unchecked, and the cold values can be much lower still, as Si₃N₄'s was at 100 K.", "at_300_k_w_per_m_k": 1.05, "along_x_y_and_z_at_300_k_w_per_m_k": [1.05, 1.07, 1.01], "by_temperature_w_per_m_k": {"100 K": 0.49, "150 K": 0.707, "200 K": 0.862, "250 K": 0.97, "300 K": 1.05, "400 K": 1.14, "500 K": 1.19, "600 K": 1.22}}, "dielectric_response": {"method": "Perturbation theory in r²SCAN+rVV10 by our DFT code, on a shifted 2×2×2 mesh, with the ions' part from the harmonic modes at Γ. One soft mode can dominate that part in a cell.", "known_error": "These weren't themselves checked against measurements. In 356 oxide cells both constants were a median 2% above those of a method in VASP, whose static constant erred by about 25% against measured oxides. That one was 1.6 to 1.8 times too high for five of nine films with much La or Zr, and only 0.4 to 0.6 of the four highest measured constants, those of Nb₂O₅, SrTa₂O₆, LaLuO₃ and a bismuth borate.", "electronic_dielectric_constant": 4.77, "static_dielectric_constant": 23.1, "mean_born_charges_e": {"Hf": 5.03, "O": -2.6, "Zr": 5.21}}, "notes_on_the_results": {"remarks": ["1 of the 6 melts showed Bragg peaks at first, and ended amorphous only when cooled again, faster."]}, "run_times": ["r²SCAN+rVV10 relaxation, perturbation theory with a field and Allen–Feldman sums in our DFT code (99 atoms): 531 s on 16 vCPUs (AMD EPYC)."]}